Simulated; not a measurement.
{"formula": "Ba2Bi2O5", "space_group": "P2_1/c", "property": "point defect", "of": {"defect": "O vacancy", "site": ["O", "4e", 0.3089, 0.7313, 0.961]}, "method": {"name": "HSE06 supercell at one k-point, with the atoms relaxed from where r²SCAN left them after a search in PBEsol, and corrected for its size, with r²SCAN's changes of energy in a larger supercell of 108 atoms", "program": "VASP 6.6.1, with our DFT code for the band gap and the permittivities, and pydefect 0.10.1 for the correction", "known_error": "Seven anion vacancies' levels were 0.5 eV from measured ones on average; those tests had no larger supercell and no relaxation in the hybrid."}, "notes": ["In such a compound of Bi, HSE06's gap may be too wide as well as too narrow, and the levels' depths err with it.", "The remaining notes are on the crystal's structure and ground state.", "With spin–orbit coupling a gap in r²SCAN is usually too narrow, so it needn't be nearer the real one than the gap without."], "caution": "Some of these results are doubtful; see the notes after them.", "values": {"host_band_gap_eV": 3.01, "stable_charges": [2, 0], "further_charges_may_be_stable": true, "transition_levels": [{"charges": "+2/0", "above_valence_band_eV": 2.02, "below_conduction_band_eV": 0.99}]}, "structure": {"cell": {"a": 7.415, "b": 7.543, "c": 6.167, "beta": 100.4}, "sites": [["Ba", "4e", 0.3664, 0.0759, 0.2243], ["Bi", "4e", 0.1293, 0.6199, 0.2298], ["O", "2a", 0, 0, 0], ["O", "4e", 0.3089, 0.7313, 0.961], ["O", "4e", 0.3138, 0.0874, 0.7567]], "relaxed_in": "r²SCAN", "starting_structure": "a calculated one from the Materials Project"}, "ground_state": {"method": "r²SCAN", "program": "our DFT code", "energy_above_hull_meV_per_atom": 0, "magnetic_order": "none"}, "notes_on_the_results": {"notes": ["Charges from +2 to 0 were calculated, in a supercell of 54 atoms whose images lie 9.7 Å apart. There, at one mean-value k-point, away from Γ, VASP relaxed 20 defect structures with PBEsol, and then, with r²SCAN, the best at each charge that the defect held. A relaxation stops, often at its first step in the second functional, once it is predicted to gain under 4 meV more in the first or 8 meV in the second, and that gain is counted. One that runs out of steps may have up to 50 meV left. The size correction (after Kumagai and Oba) uses a static permittivity of 16 to 69 by axis. Each of three sites of O had its own search through the charges. The numbers here are for the site O2, on which the defect costs least in r²SCAN, to within 0.1 eV, in mid-gap.", "VASP then relaxed the perfect cell and four of the defect's structures in HSE06, on the same lattice. The perfect cell's atoms moved by up to 0.03 Å, which gained 0.07 eV, and the defect's structures were given the same moves beforehand. The valence-band top is the perfect cell's highest level, moved by r²SCAN's step from its k-point to the true top. The gap of 3.01 eV is HSE06's by our DFT code on r²SCAN's structure, plus the 0.07 eV by which relaxing widened it at the cell's k-point. These values leave out spin–orbit coupling, which narrows the ground state's gap by 0.12 eV.", "With r²SCAN, VASP also relaxed the states that are stable or nearly so in a larger supercell, of 108 atoms whose images lie 12.9 Å apart, and corrected them likewise. That changed their energies by +0.05 eV at +2, +0.02 eV at +1 and 0.00 eV at 0. HSE06 wasn't run in that cell, and its energies at those charges are given the same changes.", "As the Fermi level rises through the gap, the defect's charge goes from +2 to 0. (+2/0) lies 2.02 eV above the valence-band top and 0.99 eV below the conduction-band bottom. It takes more than one electron at once (negative U), and there the charge +1 lies 0.41 eV higher. No negative state was found to be stable in the gap.", "Counting from the valence-band top, the study from r²SCAN's energies, in HSE06's gap of 2.94 eV on r²SCAN's structure, has (+2/0) at 2.04 eV.", "At a charge of +2, one O atom nearby moves 3.2 Å, into the empty site (so that the vacancy is then on that atom's site), and then has 2 Bi at 2.07 to 2.47 Å and 2 Ba at 2.78 to 2.95 Å. At a charge of 0, its 2 nearest Bi (at first 2.08 to 2.45 Å away) move by under 0.05 Å on average.", "The defect's own relaxation in HSE06 gained 0.03 eV at +2, 0.03 eV at +1 and 0.02 eV at 0.", "The following capture's numbers are only for information, and aren't settled, since one of its two states isn't counted as stable. At a charge of 0 the defect can capture a hole from the valence-band top, which frees 1.61 eV. The atoms then rearrange, by 14.0 amu^½ Å in mass-weighted distance, and give 0.63 eV to phonons, so the emission peaks at 0.98 eV. Of that relaxation, 0.34 eV is the correction for the cell's size, mostly for the ions' polarisation beyond it. The motion and its forces are only those within the cell. An atom moves by 1.5 Å or more, so that distance is too long if a like site lies nearer. By the forces that set off that motion, the phonons' mean energy is 50 meV, and so the Huang–Rhys factor is 13. That makes the band 0.42 eV wide at half its height in the cold, and 0.48 eV at 300 K. The two states' parabolas cross 0.38 eV up, which is the classical barrier to capture without light. Any error in HSE06's gap passes into these energies. This capture is at the level (+1/0), 1.61 eV above the valence-band top and 1.39 eV below the conduction-band bottom. That isn't among the levels above, since the state at a charge of +1 misses being stable by 0.41 eV where it comes nearest. In that state, with one unpaired electron and 43% of the atoms' spin on one Bi, one O atom nearby moves 3.2 Å, into the empty site (so that the vacancy is then on that atom's site), and then has 2 Bi at 2.10 to 2.43 Å and 2 Ba at 2.76 to 2.98 Å.", "No run was made at a negative charge, since the search stops where PBEsol shows no level of the defect's own for more electrons, so such a state isn't ruled out.", "The levels on the other sites are only for information, and are from r²SCAN's energies in the first supercell, counted from HSE06's valence-band top. On O1 it costs 0.04 eV more in mid-gap, and has (+2/+1) at 2.23 eV; (+1/0) unsettled at 2.54 eV. On O3 it costs 0.83 eV more in mid-gap, and has (+2/0) at 1.81 eV. Another site is within 0.1 eV of the cheapest somewhere in the gap, and its donor level may differ from the reported site's by over 0.25 eV, so the real crystal may have both sites' levels.", "At a charge of +2 the vacancy has moved from the site that is named to a neighbouring one, which may be of another kind. Only the nearest neighbours are listed, so longer bonds may be left out. An element's sites are numbered in the order in which the structure lists them.", "The remaining notes are on the crystal's structure and ground state.", "Learned potentials relaxed some other structures of this formula and put them higher, and DFT didn't calculate them, so one may still be lower.", "Without spin–orbit coupling, a wide gap in r²SCAN of an oxide of Bi is typically within about 10% of the measured edge of absorption."]}, "run_times": {"this_property": ["Our DFT code, r²SCAN single point (18 atoms, 36 k-points): 12 s on 4 vCPUs (AMD EPYC).", "Our DFT code, HSE06 single point with band energies (18 atoms, 36 k-points, bands at 6 k-points): 2.6 min on 16 vCPUs (AMD EPYC).", "Our DFT code, r²SCAN single point with band energies (18 atoms, 60 k-points, bands at 4 k-points): 21 s on 4 vCPUs (AMD EPYC).", "Our DFT code, r²SCAN DFPT Γ-point phonons, permittivity and Born charges with their ground state (18 atoms, 48 k-points, further k-points of its own for the field's response): 74 s on 16 vCPUs (AMD EPYC).", "Our DFT code, r²SCAN DFPT Γ-point phonons with their ground state (18 atoms, 160 k-points): 1.9 min on 16 vCPUs (AMD EPYC).", "pydefect, finite-size charge corrections, 37 runs: 2 to 8 s each on 4 vCPUs (AMD EPYC), summing to 2.2 min.", "Its runs, timed or not, include those on the perfect crystal, and the semilocal search for the defect's structures."]}}